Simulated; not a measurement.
{"formula": "Li2TaO3", "space_group": "C2/m", "property": "Seebeck coefficient against doping and temperature", "of": {"carriers": "electrons"}, "method": {"name": "Boltzmann equation at a constant relaxation time, on HSE06's bands with spin–orbit coupling, as our own script fitted them to its levels and r²SCAN's", "program": "The DFT code and BoltzTraP2 26.3.1", "known_error": "In our tests on 16 doped crystals with gaps under 1 eV in r²SCAN, it missed 66 measured coefficients by 20 μV/K in the median, and nine in ten by under 70."}, "notes": ["BoltzTraP2 interpolated the bands from 338 k-points that symmetry leaves distinct, and misses further points near the edges by about 1 meV.", "Each mass is that of one parabolic band with as many electrons and the same conductivity or Seebeck coefficient.", "The values without an axis are for grains of all orientations side by side. In so low a symmetry the axes are the conductivity's principal ones, which are found anew at each doping and temperature.", "While one sign of carrier conducts, the coefficient depends on how the relaxation time changes with energy, and not on its length. The second set of values has scattering in proportion to the density of states, which in doped crystals missed measurements by more, nearly always falling short, and sometimes had the wrong sign.", "The highest power factor is sought among the dopings of 10¹⁷ to 10²¹ per cm³ that give the coefficient the carriers' own sign, and leave the Fermi level within 0.5 eV of the gap.", "Doping only moves the Fermi level in the static crystal's bands, which is crude at 10²¹ per cm³. Phonon drag and polarons are left out, and whether the crystal can be so doped or so heated isn't calculated."], "values": {"net_doping_per_cm3": [1e+18, 1e+19, 1e+20, 1e+21], "seebeck_coefficient_microvolt_per_K": {"300 K": [-636, -439, -246, -83], "600 K": [-718, -520, -323, -135], "900 K": [-751, -559, -361, -166]}, "seebeck_coefficient_with_scattering_by_density_of_states_microvolt_per_K": {"300 K": [-577, -380, -193, -65], "600 K": [-675, -477, -282, -108], "900 K": [-714, -523, -326, -136]}, "seebeck_coefficient_by_axis_microvolt_per_K": {"best conducting": {"300 K": [-644, -446, -253, -87], "600 K": [-725, -526, -329, -140], "900 K": [-761, -565, -367, -172]}, "second": {"300 K": [-642, -444, -252, -86], "600 K": [-722, -523, -326, -135], "900 K": [-753, -558, -360, -163]}, "third": {"300 K": [-603, -405, -210, -48], "600 K": [-677, -479, -282, -100], "900 K": [-694, -523, -326, -138]}}, "conductivity_over_relaxation_time_1e18_per_ohm_m_s": {"300 K": [0.015, 0.15, 1.5, 13], "600 K": [0.013, 0.13, 1.3, 12], "900 K": [0.012, 0.12, 1.2, 11]}, "conductivity_over_relaxation_time_by_axis_1e18_per_ohm_m_s": {"best conducting": {"300 K": [0.023, 0.23, 2.3, 22], "600 K": [0.021, 0.21, 2.1, 20], "900 K": [0.019, 0.19, 1.9, 18]}, "second": {"300 K": [0.015, 0.15, 1.5, 14], "600 K": [0.014, 0.14, 1.4, 13], "900 K": [0.013, 0.13, 1.2, 12]}, "third": {"300 K": [0.0073, 0.073, 0.68, 3.8], "600 K": [0.0047, 0.047, 0.45, 3.2], "900 K": [0.0035, 0.034, 0.34, 2.7]}}, "undoped_seebeck_coefficient_microvolt_per_K": {"900 K": 19}, "undoped_seebeck_coefficient_with_scattering_by_density_of_states_microvolt_per_K": {"900 K": 142}, "undoped_seebeck_coefficient_by_axis_microvolt_per_K": {"best conducting": {"900 K": -113}, "second": {"900 K": 703}, "third": {"900 K": -588}}, "undoped_conductivity_over_relaxation_time_1e18_per_ohm_m_s": {"900 K": 0.0012}, "undoped_conductivity_over_relaxation_time_by_axis_1e18_per_ohm_m_s": {"best conducting": {"900 K": 0.0016}, "second": {"900 K": 0.0011}, "third": {"900 K": 0.00094}}, "undoped_carriers_of_each_sign_per_cm3": {"900 K": 5.1e+16}, "fermi_level_above_the_conduction_band_bottom_eV": {"300 K": [-0.13, -0.07, 0.0, 0.1], "600 K": [-0.31, -0.19, -0.07, 0.09], "900 K": [-0.51, -0.34, -0.16, 0.05]}, "conductivity_mass_in_electron_masses": {"300 K": [1.8, 1.8, 1.9, 2.1], "600 K": [2.1, 2.1, 2.1, 2.3], "900 K": [2.4, 2.4, 2.4, 2.6]}, "seebeck_mass_in_electron_masses": {"300 K": [3.0, 3.0, 3.1, 2.9], "600 K": [2.8, 2.8, 2.8, 2.6], "900 K": [2.6, 2.6, 2.5, 2.4]}, "highest_power_factor_over_relaxation_time_1e10_W_per_m_K2_s": {"300 K": 12, "600 K": 23, "900 K": 30}, "doping_at_that_power_factor_per_cm3": {"300 K": 4e+20, "600 K": 7e+20, "900 K": 9e+20}, "seebeck_coefficient_at_that_power_factor_microvolt_per_K": {"300 K": -148, "600 K": -168, "900 K": -179}, "gap_of_these_bands_eV": 1.46}, "structure": {"cell": {"a": 5.231, "b": 8.78, "c": 5.247, "beta": 108.02}, "sites": [["Li", "2a", 0, 0, 0], ["Li", "2d", 0, 0.5, 0.5], ["Li", "4g", 0, 0.3443, 0], ["Ta", "4h", 0, 0.15, 0.5], ["O", "4i", 0.2545, 0, 0.765], ["O", "8j", 0.2365, 0.1743, 0.274]], "relaxed_in": "r²SCAN", "starting_structure": "a calculated one from the Alexandria database"}, "ground_state": {"method": "r²SCAN", "program": "dft", "energy_above_hull_meV_per_atom": 103, "magnetic_order": "none"}, "notes_on_the_results": {"notes": ["The bands are r²SCAN's, corrected by a fit to HSE06's own levels at 63 k-points. Near the edges the fit misses a point that is left out of it by about 1 meV, on average.", "The bands have a gap of 1.46 eV, against a gap of 0.68 eV in r²SCAN with spin–orbit coupling.", "Within 0.3 eV of their bottom, the conduction bands have minima at the zone-boundary point k = (0.5, 0.5, −0.5) (2 valleys). Here k is in the reciprocal axes of the conventional cell. Valleys with a barrier of under 15 meV between them count as one.", "The undoped values hang on the gap, and the coefficient above all on the assumption that electrons and holes have the same relaxation time. At 900 K they hold only for a perfect crystal, since a real one's defects can outnumber so few carriers. At 300 and 600 K the gap is too wide for the sums to give them.", "The remaining notes are on the crystal's structure and ground state.", "At its size, the gap in r²SCAN is typically 20 to 40% too narrow, by our tests, and can be under half the real one."]}, "run_times": {"this_property": ["r²SCAN+SOC single point with band energies, 5 runs (12 atoms, 180 k-points): from 7 s (bands at 29 k-points) to 25 s (bands at 124 k-points) on 16 vCPUs, summing to 87 s.", "Gaussian-process model of a hybrid's correction to the bands, 3 runs: 1 s each on 4 vCPUs (AMD EPYC), summing to 3 s.", "HSE06+SOC single point with band energies, 2 runs (12 atoms, 36 k-points, light settings): 37 s (bands at 20 k-points) and 57 s (bands at 28 k-points) on 16 vCPUs (Intel Xeon).", "BoltzTraP2, band interpolation and Boltzmann transport (12 atoms, 3 bands, 338 irreducible k-points): 5 s on 4 vCPUs (AMD EPYC).", "BoltzTraP2, band interpolation and search for valleys (12 atoms, 3 bands, 338 irreducible k-points): 2 s on 4 vCPUs (AMD EPYC).", "Together these used 49 vCPU-minutes."]}}